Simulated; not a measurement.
{"material": "amorphous SiO₂/largely crystalline HfO₂ with an oxide layer of 75% Lu and 25% Ca", "family": "dipole layers between amorphous silica and largely crystalline hafnia", "design": {"dopant": "Ca", "codopant": "Lu", "share": 75}, "added_cations_1e14_per_cm2": {"Ca": 1.81, "Lu": 5.44}, "method": "Learned potentials made this structure. NEP89 quenched the two films, and PET-MAD relaxed them, and then, with every mass set to 25 u, melted the middle of the stack at 5000 K, held it at 3200 K for 4.5 ps, cooled it to 1400 K in 9 ps and then to 100 K, and relaxed it. r²SCAN at 500 eV (PAW, Γ point, dipole correction) then relaxed it for up to 12 steps, towards 0.12 eV/Å. Atoms tagged 0 stayed where the potentials put them, and those tagged 2 moved as one body. The undoped stacks' and crystalline oxides' values were calculated beforehand in the DFT code, with the same PAW files. A threshold shift is the vacuum step of a blank, which is the same stack with a layer of HfO₂, less this stack's.", "check_against_measurements": "This method missed its check: for six elements, differences between mean shifts were 0.32 V off, where 0.25 was allowed and predicting no change gives 0.44. That supports a large change's direction, and not its size. The other quantities are unchecked. No measured shift was compared for Ca. No measured shift was compared for Lu.", "limits": "There is no silicon channel, gate metal or fixed charge, and the layer was put at the interface by hand. The potentials have no explicit long-range electrostatics. PET-MAD's energies favour large dipoles more than r²SCAN's do, so it probably exaggerates differences between layers. The slab's free faces can set its gap. The melt's height is fixed by an assumed volume for each oxide, which the added thickness mostly repeats.", "note": "This is one small glass. Its step scatters from glass to glass by 0.6 to 1.2 V, depending on the layer, so only the mean of many is a prediction. A state's shares are as the DFT code divides it among the atoms, and another division would give other shares.", "zero_of_the_shifts": "The blank only adds HfO₂ to HfO₂, which should shift nothing, yet its vacuum step lies 0.26 ± 0.05 V from that of the stack with no layer, for an unknown cause. So the zero of these shifts is unsure by about that much, and those from the blank were mostly more negative than the measured ones.", "threshold_shift_of_all_cells_V": {"mean": -0.442, "standard_error": 0.078, "cells": 128, "mean_from_the_stack_with_no_layer": -0.178}, "r2SCAN": {"vacuum_step_hafnia_less_silica_eV": -1.286, "slab_gap_eV": 4.129, "highest_filled_state_shares": {"Si": 0.03, "O": 0.92, "Hf": 0.0, "Ca": 0.0, "Lu": 0.05}, "lowest_empty_state_shares": {"Si": 0.0, "O": 0.39, "Hf": 0.61, "Ca": 0.0, "Lu": 0.0}, "threshold_shift_V": -0.492, "largest_force_left_eV_per_angstrom": 0.096, "dopants": {"Ca": {"effective_coordination_number": 5.0, "oxygen_bond_angstrom": 2.334, "share_of_its_oxygens_on_Si": 0.73, "share_of_its_oxygens_on_Hf": 0.27}, "Lu": {"effective_coordination_number": 4.87, "oxygen_bond_angstrom": 2.186, "share_of_its_oxygens_on_Si": 0.46, "share_of_its_oxygens_on_Hf": 0.58}}, "Si_O_Si_bridges": 42, "oxygens_on_one_Si": 12, "O_O_bonds": 0}, "structure_from_the_learned_potentials": {"cell_angstrom": [10.5, 10.5, 29.0], "elements": "Si O O Si O O O O O O O O O O Si O O O O Si O Si O Si O O O Si O O Si O Si Si O O O O O Si O O Si Si Si Si Si O O O O O O Si Si O O O Si Si Si Si O O O O O O Si Si O O O O O Hf O O Hf Hf O O O Hf Hf O Hf O Hf O O Hf O O O O O O O O O O Hf Hf O Hf O Hf Hf Hf O O Hf O O O O O O O O Hf O O O O O O Hf O O Hf O Hf Hf O Hf O Hf Hf Hf O O O O Ca O O Lu O Lu Lu Lu O O O Ca O O O Lu Lu O", "tags": "0110000011001011011111110101001001100110111010111110011011000011000001101222211212122212221112222212212111211111211122111211212112221111222121221111111111111111111", "positions_angstrom": [[5.218, 5.362, 7.989], [1.946, 3.749, 12.864], [0.131, 1.926, 9.628], [4.324, 3.213, 6.1], [1.137, 1.319, 5.916], [6.629, 0.207, 6.118], [0.399, 10.289, 8.07], [4.559, 6.758, 7.43], [3.782, 2.049, 12.646], [9.921, 0.109, 11.906], [2.836, 3.386, 5.458], [2.194, 7.564, 6.646], [0.755, 8.17, 10.035], [7.838, 1.337, 8.236], [1.194, 3.031, 9.3], [9.424, 6.27, 10.124], [4.456, 1.588, 6.229], [9.077, 9.515, 9.689], [6.334, 7.234, 11.912], [6.783, 6.042, 12.914], [5.513, 5.466, 9.557], [4.418, 9.831, 9.472], [6.212, 2.971, 9.938], [5.735, 4.338, 10.717], [0.028, 6.51, 5.497], [5.149, 9.283, 13.001], [10.154, 7.907, 7.651], [0.002, 7.054, 11.072], [5.563, 3.87, 5.224], [4.366, 4.037, 7.522], [9.423, 4.429, 15.396], [4.326, 9.26, 6.277], [7.028, 4.199, 5.926], [9.599, 4.954, 9.135], [9.962, 8.028, 12.252], [3.38, 8.829, 8.642], [7.637, 2.713, 6.134], [5.572, 9.01, 10.256], [1.641, 9.639, 12.508], [1.472, 2.885, 6.194], [6.787, 4.75, 11.886], [7.519, 9.599, 11.874], [6.107, 8.802, 11.769], [0.607, 7.782, 6.328], [0.946, 5.019, 13.237], [0.201, 0.11, 6.449], [8.588, 10.402, 10.984], [4.265, 4.284, 11.415], [9.87, 5.895, 15.908], [10.06, 4.37, 13.797], [0.048, 3.345, 16.086], [1.792, 2.91, 7.786], [9.182, 0.542, 6.137], [3.134, 3.214, 11.8], [7.695, 2.376, 9.517], [9.522, 5.233, 7.547], [8.545, 3.767, 9.433], [2.402, 2.776, 10.41], [10.381, 8.952, 8.883], [7.81, 1.194, 6.634], [5.103, 0.162, 6.67], [3.623, 8.076, 7.216], [0.629, 4.541, 9.472], [8.04, 1.377, 10.728], [5.194, 0.178, 8.278], [0.514, 9.245, 5.613], [6.644, 5.122, 7.221], [0.252, 3.848, 5.721], [9.777, 5.136, 5.96], [0.087, 9.435, 12.835], [1.987, 7.279, 18.137], [8.309, 4.967, 5.238], [0.292, 4.466, 20.065], [5.48, 8.409, 21.951], [5.481, 5.69, 21.767], [1.983, 6.945, 23.349], [1.982, 5.691, 21.767], [1.823, 9.851, 18.016], [9.144, 5.795, 19.703], [5.478, 1.689, 23.34], [9.086, 9.854, 18.047], [3.728, 0.396, 23.705], [5.921, 7.412, 18.724], [7.229, 9.527, 22.237], [0.23, 4.282, 22.255], [1.977, 3.164, 21.958], [0.132, 8.442, 18.514], [7.226, 2.837, 23.774], [8.977, 1.69, 23.343], [8.98, 3.168, 21.962], [0.299, 1.799, 19.692], [3.731, 3.222, 18.173], [8.92, 2.051, 18.037], [7.229, 8.091, 23.771], [1.973, 0.441, 21.754], [8.984, 5.696, 21.773], [8.976, 0.442, 21.754], [1.982, 8.412, 21.951], [1.954, 4.613, 17.984], [0.228, 2.836, 23.776], [5.478, 0.439, 21.753], [3.708, 6.939, 19.956], [3.73, 4.279, 22.247], [1.984, 0.654, 19.552], [0.308, 6.987, 19.944], [5.366, 5.79, 19.677], [3.731, 8.093, 23.77], [2.012, 5.841, 19.631], [7.326, 3.257, 18.457], [0.221, 3.243, 18.212], [8.722, 7.395, 18.594], [7.26, 1.904, 19.954], [5.481, 6.943, 23.35], [0.314, 8.147, 16.494], [5.629, 4.638, 18.011], [0.221, 9.792, 20.107], [7.226, 0.395, 23.71], [3.733, 5.648, 23.722], [5.484, 9.908, 17.995], [7.208, 8.279, 16.111], [1.997, 2.087, 17.685], [3.731, 9.528, 22.233], [7.248, 9.839, 20.007], [3.68, 1.78, 19.656], [7.231, 5.648, 23.727], [3.739, 4.426, 19.972], [8.981, 8.414, 21.959], [5.591, 2.166, 18.066], [8.989, 0.683, 19.6], [5.48, 3.164, 21.956], [0.238, 5.649, 23.73], [1.976, 1.689, 23.342], [7.24, 4.746, 20.08], [5.499, 0.705, 19.572], [7.252, 8.776, 18.043], [5.614, 5.906, 14.057], [0.232, 9.53, 22.235], [0.225, 0.395, 23.71], [8.983, 6.946, 23.355], [2.105, 6.795, 16.122], [7.23, 4.282, 22.252], [2.782, 8.528, 15.384], [3.728, 2.837, 23.771], [0.235, 8.092, 23.769], [1.779, 5.621, 14.501], [1.396, 0.404, 10.48], [0.88, 5.974, 11.921], [3.718, 9.813, 20.088], [2.109, 2.916, 15.204], [2.345, 0.932, 14.741], [3.875, 8.447, 18.48], [3.459, 0.063, 12.972], [9.011, 7.661, 15.141], [8.119, 6.457, 13.674], [9.03, 4.52, 18.211], [10.185, 9.484, 14.382], [5.122, 7.98, 14.969], [4.076, 6.485, 16.413], [3.578, 0.081, 10.607], [7.83, 4.098, 15.702], [5.582, 4.791, 15.828], [1.319, 9.972, 15.853], [3.919, 3.49, 16.095]]}, "structure_after_r2SCAN": {"cell_angstrom": [10.5, 10.5, 29.0], "elements": "Si O O Si O O O O O O O O O O Si O O O O Si O Si O Si O O O Si O O Si O Si Si O O O O O Si O O Si Si Si Si Si O O O O O O Si Si O O O Si Si Si Si O O O O O O Si Si O O O O O Hf O O Hf Hf O O O Hf Hf O Hf O Hf O O Hf O O O O O O O O O O Hf Hf O Hf O Hf Hf Hf O O Hf O O O O O O O O Hf O O O O O O Hf O O Hf O Hf Hf O Hf O Hf Hf Hf O O O O Ca O O Lu O Lu Lu Lu O O O Ca O O O Lu Lu O", "tags": "0110000011001011011111110101001001100110111010111110011011000011000001101222211212122212221112222212212111211111211122111211212112221111222121221111111111111111111", "positions_angstrom": [[5.218, 5.362, 7.989], [2.041, 3.64, 12.56], [0.239, 1.88, 9.718], [4.324, 3.213, 6.1], [1.137, 1.319, 5.916], [6.629, 0.207, 6.118], [0.399, 10.289, 8.07], [4.559, 6.758, 7.43], [3.758, 1.911, 12.648], [10.035, 0.124, 11.902], [2.836, 3.386, 5.458], [2.194, 7.564, 6.646], [0.758, 8.153, 10.018], [7.838, 1.337, 8.236], [1.257, 2.992, 9.307], [9.459, 6.255, 10.109], [4.456, 1.588, 6.229], [9.105, 9.539, 9.687], [6.793, 7.138, 11.667], [7.194, 5.903, 12.644], [5.492, 5.445, 9.557], [4.521, 9.75, 9.448], [6.243, 2.917, 9.795], [5.833, 4.259, 10.619], [0.028, 6.51, 5.497], [5.34, 8.994, 12.824], [10.154, 7.907, 7.651], [0.022, 7.039, 11.074], [5.563, 3.87, 5.224], [4.366, 4.037, 7.522], [9.804, 3.981, 15.289], [4.326, 9.26, 6.277], [7.028, 4.199, 5.926], [9.655, 4.936, 9.13], [10.071, 8.043, 12.285], [3.38, 8.829, 8.642], [7.637, 2.713, 6.134], [5.7, 8.852, 10.1], [1.779, 9.554, 12.3], [1.472, 2.885, 6.194], [7.003, 4.603, 11.667], [7.597, 9.637, 11.806], [6.324, 8.657, 11.586], [0.607, 7.782, 6.328], [1.05, 4.839, 13.064], [0.201, 0.11, 6.449], [8.697, 10.458, 10.985], [4.445, 4.119, 11.439], [9.962, 5.51, 15.721], [10.279, 4.025, 13.647], [0.588, 2.99, 15.798], [1.792, 2.91, 7.786], [9.182, 0.542, 6.137], [3.277, 3.051, 11.645], [7.756, 2.367, 9.495], [9.522, 5.233, 7.547], [8.615, 3.738, 9.397], [2.614, 2.674, 10.22], [10.381, 8.952, 8.883], [7.81, 1.194, 6.634], [5.103, 0.162, 6.67], [3.623, 8.076, 7.216], [0.682, 4.502, 9.483], [8.131, 1.427, 10.741], [5.194, 0.178, 8.278], [0.514, 9.245, 5.613], [6.644, 5.122, 7.221], [0.252, 3.848, 5.721], [9.777, 5.136, 5.96], [0.262, 9.463, 12.793], [2.522, 6.57, 17.686], [8.309, 4.967, 5.238], [0.911, 3.804, 19.712], [6.124, 7.738, 21.567], [6.126, 5.019, 21.382], [2.628, 6.274, 22.964], [2.627, 5.02, 21.382], [2.496, 9.124, 17.758], [9.755, 5.139, 19.338], [6.122, 1.018, 22.956], [9.758, 9.237, 17.667], [4.373, -0.275, 23.32], [6.585, 6.739, 18.37], [7.874, 8.856, 21.853], [0.875, 3.611, 21.87], [2.622, 2.493, 21.574], [0.756, 7.77, 18.182], [7.871, 2.165, 23.39], [9.621, 1.018, 22.958], [9.624, 2.496, 21.577], [0.907, 1.129, 19.385], [4.336, 2.573, 17.776], [9.592, 1.409, 17.609], [7.874, 7.42, 23.386], [2.618, -0.23, 21.369], [9.628, 5.024, 21.388], [9.621, -0.229, 21.369], [2.626, 7.74, 21.566], [2.598, 3.834, 17.721], [0.872, 2.165, 23.392], [6.123, -0.233, 21.368], [4.317, 6.268, 19.548], [4.374, 3.608, 21.863], [2.624, -0.009, 19.222], [0.947, 6.311, 19.589], [5.994, 5.122, 19.318], [4.376, 7.422, 23.385], [2.632, 5.168, 19.248], [7.954, 2.638, 17.86], [0.862, 2.587, 17.904], [9.35, 6.788, 18.308], [7.876, 1.256, 19.432], [6.125, 6.272, 22.965], [0.928, 7.7, 16.07], [6.11, 4.016, 17.628], [0.843, 9.105, 19.744], [7.871, -0.276, 23.325], [4.378, 4.977, 23.337], [6.099, 9.254, 17.604], [7.81, 7.869, 15.768], [2.525, 1.307, 17.344], [4.375, 8.856, 21.849], [7.881, 9.193, 19.623], [4.312, 1.135, 19.251], [7.875, 4.977, 23.343], [4.385, 3.752, 19.621], [9.625, 7.743, 21.575], [6.18, 1.521, 17.592], [9.61, 0.066, 19.213], [6.125, 2.492, 21.571], [0.882, 4.977, 23.346], [2.621, 1.018, 22.957], [7.858, 4.084, 19.646], [6.124, 0.08, 19.154], [7.892, 8.143, 17.737], [6.11, 5.818, 13.855], [0.876, 8.858, 21.851], [0.87, -0.277, 23.326], [9.627, 6.275, 22.971], [2.686, 6.7, 15.639], [7.874, 3.61, 21.868], [3.292, 8.461, 14.966], [4.372, 2.166, 23.386], [0.879, 7.421, 23.384], [1.993, 5.437, 14.259], [1.586, 0.311, 10.352], [0.911, 5.938, 11.875], [4.383, 9.174, 19.73], [2.582, 2.667, 14.7], [2.591, 0.653, 14.558], [4.5, 7.773, 18.102], [3.644, -0.226, 12.904], [9.546, 7.307, 14.753], [8.63, 6.125, 13.256], [9.694, 3.88, 17.856], [10.513, 9.462, 14.364], [5.715, 7.919, 14.809], [4.667, 6.33, 16.122], [3.774, 0.001, 10.637], [8.257, 3.437, 15.688], [5.973, 4.547, 15.552], [1.702, 9.806, 15.815], [4.399, 3.124, 15.692]]}, "run_times": ["melt and quench of 2 cells with the learned potential PET-MAD, 64 runs (163 atoms): 2,431 to 6,362 s each on 4 vCPUs (AMD EPYC, Intel Xeon).", "r²SCAN relaxation, 128 runs (163 atoms): 152 to 1,458 s each on 16 vCPUs (AMD EPYC, Intel Xeon).", "HSE06 single point, 4 runs (163 atoms): 861 to 1,273 s each on 16 vCPUs (AMD EPYC, Intel Xeon)."]}